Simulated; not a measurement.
{"formula": "VO2", "space_group": "Pmma", "property": "relaxed structure and formation energy", "method": {"name": "r²SCAN+U (U = 1 eV on V)", "program": "dft", "known_error": "On oxides and halides with a U in our tests, it missed measured formation enthalpies by 0.03 eV per atom and volumes by 1% on average. Its competing phases and elements may have used one too. Put on one zero, their energies agreed within 0.13 meV per atom in nine of ten, but about one magnetic run in fifty ended in another state."}, "notes": ["A learned potential took the relaxation's first steps, and DFT finished it. No distortion of lower symmetry was looked for, except any that an order of spins or orbitals brings, so the crystal may be unstable against one.", "The hull is built from a list of measured and predicted phases of these elements, in the same method. Most of those were relaxed by a learned potential and then loosely by DFT, which in a few left the potential's cell as it was.", "The energies of the metals with a U, and of O₂, F₂ and Cl₂, each have a shift that is fitted to measured formation enthalpies.", "A label such as V1 counts that element's sites, in the structure's order.", "The formation energy is relative to V's fitted energy and O₂'s fitted energy.", "In our tests on six oxides and oxyhalides of Ti or V with one d electron, the gap in r²SCAN with a U was 0.1 to 0.7 eV too narrow in three, but about 0.8 too wide in the three whose measured gaps are only 0.1 to 0.2 eV.", "r²SCAN+U can choose the wrong magnetic order, or give one to a crystal that really has none.", "A U can give moments to a compound with one d electron that really has none, as it does the metal SrVO₃, and VO₂, whose ions really pair."], "caution": "Some of these results are doubtful; see the notes after them.", "structure": {"cell": {"a": 6.251, "b": 2.984, "c": 6.343}, "sites": [["V", "2e", 0.25, 0, 0.2241], ["V", "2f", 0.25, 0.5, 0.7272], ["O", "2e", 0.25, 0, 0.542], ["O", "2e", 0.25, 0, 0.9459], ["O", "4j", 0.0479, 0.5, 0.2467]], "relaxed_in": "r²SCAN+U (U = 1 eV on V)", "before_relaxation": {"source": "a calculated one from the Materials Project", "space_group": "P4_2/mnm", "cell": {"a": 4.507, "c": 3.044}, "sites": [["V", "2a", 0, 0, 0], ["O", "4f", 0.2996, 0.2996, 0]]}}, "values": {"formation_energy_eV_per_atom": -2.457, "energy_above_hull_meV_per_atom": 8, "band_gap_eV": 0.5, "gap_is_direct": false, "least_direct_gap_eV": 0.7, "density_g_per_cm3": 4.66, "volume_Å3_per_atom": 9.86, "magnetic_order": "ferromagnetic", "kind_of_order_is_decided_in_this_method": true, "net_moment_μB_per_formula_unit": 1.0, "dimensions_of_bonding": 3, "is_polar": false, "nearest_neighbours_Å": {"V–O": 1.76}, "neighbours": {"V1": "6 O (1 at 1.76, 4 at 1.96 and 1 at 2.02 Å) [VO₆ octahedron, uneven bonds, angles 80 to 99°]", "V2": "6 O (2 at 1.87, 2 at 1.90 and 2 at 2.04 Å) [VO₆ octahedron, angles 81 to 104°]", "O1": "3 V (2 at 1.90 and 1 at 2.02 Å)", "O2": "3 V (1 at 1.76 and 2 at 2.04 Å)", "O3": "3 V (1 at 1.87 and 2 at 1.96 Å)"}, "shortest_distances_of_other_pairs_Å": {"V–V": 2.98}, "lowest_mixture_of_other_formulas": [{"formula": "V8O15", "space_group": "P-1", "share_of_atoms": 0.548, "formation_energy_eV_per_atom": -2.483, "structure_is_from": "the Materials Project"}, {"formula": "V6O13", "space_group": "C2/m", "share_of_atoms": 0.452, "formation_energy_eV_per_atom": -2.405, "structure_is_from": "the Materials Project"}], "energy_above_that_mixture_meV_per_atom": -9}, "measured": ["Measured on VO2 (monoclinic M): band gap 0.7 eV (approximate, insulating low-temperature phase).", "Measured on VO2 (P21/c): band gap 0.6 eV.", "Measured on VO2 (monoclinic M1, P21/c): band gap 0.6 eV.", "Measured on VO2 (P21/c): density 4.65 g/cm³ (specific gravity).", "Measured on V2O4 (P21/c): density 4.65 g/cm³.", "Measured on VO2 (monoclinic, P21/c): density 4.65 g/cm³ (X-ray density).", "Measured on VO2 (P21/c): formation enthalpy -2.466 eV/atom (298 K, Kubaschewski thermochemical tables).", "Measured on V2O4 (P21/c): formation enthalpy -344 kcal/mol (298 K).", "Measured on V2O4 (α, P21/c): formation enthalpy -341.1 kcal/mol (298 K).", "Measured on VO2 (P21/c): volume 9.84 Å³/atom (diffraction)."], "notes_on_the_results": {"notes": ["The crystal's relaxation began in space group P4_2/mnm with 6 atoms in the primitive cell, and didn't keep that symmetry.", "Through its 6 O, each V shares edges with 2 V, and corners with 8 V (V–O–V 128 to 133°).", "The crystal lies 8 meV per atom above another structure of this formula, one from our own calculations in space group P2_1/c. That structure has a formation energy of −2.465 eV per atom and 9.8 Å³ per atom, and is listed with 12 atoms in its primitive cell. On its own mesh of k-points, that structure's gap is 0.6 eV in r²SCAN+U (a full calculation may find another magnetic order, and a gap that differs by about 1 eV).", "Another structure of this formula, a measured one (COD 3000344) in space group P2_1/c, lies 1 meV per atom above the crystal, which counts as a tie, and has nearly the same volume.", "Occupations of the d shells' natural orbitals, out of 1 for each spin, with U = 1 eV on V: V2, majority 0.97, 0.38, 0.29, 0.25, 0.22 and minority 0.30, 0.28, 0.18, 0.16, 0.09; V1, majority 0.97, 0.37, 0.29, 0.25, 0.24 and minority 0.30, 0.28, 0.18, 0.16, 0.08.", "The electrons with a U may settle in several states, and this is the lowest that a search found in this cell.", "The band gap is indirect, from a point near k = (0, 0.24, 0.5) to the zone-boundary point k = (0.5, 0.5, 0.5). Both edges of the gap belong to the majority spin. The least direct gap within one spin lies at a point near k = (0, 0.23, 0.5). Here k is in the reciprocal axes of the conventional cell."]}, "run_times": {"relaxation_and_ground_state": ["r²SCAN+U single point, 22 runs: from 5 s (6 atoms, 300 k-points, light settings) to 25 s (24 atoms, 100 k-points, spin-polarised, light settings) on 4 vCPUs (AMD EPYC), summing to 4.5 min.", "r²SCAN+U single point, 7 runs (spin-polarised): from 6 s (24 atoms, 80 k-points, light settings) to 22 s (24 atoms, 256 k-points) on 16 vCPUs (AMD EPYC), summing to 87 s.", "r²SCAN+U search for the lowest filling of the orbitals, 2 runs (spin-polarised, light settings): 15 s (6 atoms, 54 k-points) and 23 s (24 atoms, 18 k-points) on 4 vCPUs (AMD EPYC).", "r²SCAN+U relaxation, 3 runs (6 atoms): from 10 s (300 k-points, 8 steps) to 14 s (648 k-points, 5 steps) on 4 vCPUs (AMD EPYC), summing to 38 s.", "r²SCAN+U relaxation, 3 runs (spin-polarised): from 14 s (12 atoms, 160 k-points, 6 steps) to 42 s (24 atoms, 256 k-points, 8 steps) on 16 vCPUs (AMD EPYC), summing to 72 s.", "r²SCAN+U single point with band energies, 2 runs (12 atoms, 330 k-points, spin-polarised): 9 s (bands at 34 k-points) and 12 s (bands at 197 k-points) on 16 vCPUs (AMD EPYC).", "r²SCAN+U single point with band energies (12 atoms, 330 k-points, bands at 7 k-points, spin-polarised): 27 s on 4 vCPUs (AMD EPYC).", "Together these used 73 vCPU-minutes."]}}